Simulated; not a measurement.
{"formula": "CoRh2TiO6", "space_group": "R3", "property": "refractive index and optical absorption", "method": {"name": "r²SCAN+U by independent particles, moved to HSE06's gap, without excitons, local fields, phonons or spin–orbit coupling", "program": "dft", "known_error": "We have no test on magnets, and in our tests on 54 other crystals with direct gaps over 1.2 eV, it missed the refractive index measured below the gap by 3% on average."}, "notes": ["In a magnet one shift for all transitions is crude, and those within an ion's own shell, which colour many such crystals, are missing.", "The onsets share the error of HSE06's gap. In our tests on 44 magnetic insulators of 3d metals, HSE06 missed the measured gap, mostly an edge of absorption, by 0.7 eV on average, and was usually too wide.", "Coordinates of k are in the reciprocal axes of the conventional cell.", "The remaining notes are on the crystal's structure and ground state.", "In our tests on oxides, the gap in r²SCAN with a U missed measured ones by 0.5 eV on average, and was about as often too wide as too narrow.", "r²SCAN+U can choose the wrong magnetic order, or give one to a crystal that really has none."], "caution": "The crystal's structure or ground state is in some doubt; see the notes after the results.", "structure": {"cell": {"a": 5.098, "c": 13.91}, "sites": [["Co", "3a", 0, 0, 0], ["Rh", "3a", 0, 0, 0.2023], ["Rh", "3a", 0, 0, 0.7016], ["Ti", "3a", 0, 0, 0.5033], ["O", "9b", 0.0015, 0.7025, 0.605], ["O", "9b", 0.007, 0.3223, 0.1105]], "relaxed_in": "r²SCAN+U (U = 2.3 eV on Co and 1.4 eV on Ti)", "starting_structure": "a calculated one from the Alexandria database"}, "values": {"refractive_index_at_long_wavelengths": 2.76, "electronic_permittivity": 7.59, "refractive_index_at_589_nm": 3.02, "refractive_index_at_589_nm_by_polarisation": {"across c": 3.01, "along c": 3.05}, "birefringence_at_long_wavelengths": 0.013, "birefringence_at_589_nm": 0.035, "abbe_number": 6.8, "onset_of_direct_absorption_at_1_per_μm_eV": 2.89, "onset_above_band_gap_eV": 0.11, "onset_of_direct_absorption_at_10_per_μm_eV": 2.96, "direct_absorption_at_589_nm_per_μm": 0, "efficiency_of_an_ideal_solar_cell_0.5_μm_thick_by_direct_absorption_percent": 5.6}, "ground_state": {"method": "r²SCAN+U", "program": "dft", "energy_above_hull_meV_per_atom": 33, "magnetic_order": "ferromagnetic", "kind_of_order_is_decided_in_this_method": false}, "notes_on_the_results": {"notes": ["Every transition is moved up by 1.29 eV, which makes the least direct gap 2.89 eV, as in HSE06. The band gap in HSE06 is 2.79 eV, and without a phonon or the flip of a spin nothing is absorbed between the two.", "The transition across r²SCAN+U's least direct gap, at a point near k = (0.05, 0.4, 0.82), is weak: its Kane energy 2|p|²/m is 0.13 eV, as a mean over polarisations (0.09 across c and 0.21 along c). That is summed over the 2 transitions within about 0.03 eV of the lowest. No transition at that point up to 3.0 eV higher has a mean Kane energy of 1 eV. But absorption is strong just above that gap, so the transition across the least direct gap doesn't describe the edge.", "Up to 10 eV, the mean ε₂, smoothed by 0.1 eV, has peaks of 10 at 3.9 eV and 8.4 at 6.5 eV.", "Sunlight (AM1.5G) offers 3.2 mA/cm² above the band gap of 2.79 eV, of which a film 500 nm thick on a mirror, with no reflection at its front, absorbs 2.5 by direct transitions. With only the radiative loss of a perfect absorber with that gap, a film's efficiency would be 5.6%.", "The remaining notes are on the crystal's structure and ground state.", "The magnetic order is undecided, since the lowest states are too close to rank with confidence.", "The gap depends on the order: in r²SCAN+U and on the same k-points, another state, with opposed spins and no net moment, has a gap that is 0.09 eV wider."]}, "run_times": {"this_property": ["HSE06 single point with band energies (10 atoms, 4×4×4 k-mesh, bands at 5 k-points, spin-polarised): 38 s on 16 vCPUs (AMD EPYC).", "r²SCAN+U single point with independent-particle optics (10 atoms, 8×8×8 k-mesh, 97 bands, k·p interpolation between the k-points, spin-polarised): 49 s on 16 vCPUs (AMD EPYC).", "r²SCAN+U single point with independent-particle optics (10 atoms, 8×8×8 k-mesh, 1 k-point for the optics, 34 empty bands, spin-polarised): 40 s on 16 vCPUs (AMD EPYC).", "Together these used 34 vCPU-minutes."]}}